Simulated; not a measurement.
{"series": "decomposition of an adsorbed fragment, as the crystal changes (reaction: Al(CH₃)₂* → AlCH₃* + CH₃*; face: (001)-2×1; cover of the other sites: none; other atom's group: CH₃; strain: that of growth on Si; at the two atoms of one dimer (Si–Al(CH₃)₂ and Si–CH₃))", "what_changes": "the crystal", "about": "These values are gathered from the members' own records, and the series may have further members that aren't given here. A pair of members is compared in the methods that have both. The methods disagree on it if two put it in opposite orders, each by more than any stated margin, and it's otherwise too close to tell if one is within that margin. Signs are counted likewise. A percentage is null where the mean size is within the margin. Agreement between methods doesn't show that they're right.", "quantities": [{"quantity": "the barrier from the lowest earlier minimum on the surface to the saddle, in eV", "methods_and_checks": ["Plane-wave PAW DFT on slabs in the DFT code, with no zero-point terms. A learned potential proposed the structures, r²SCAN+rVV10 converged them, and any other method is a single point on those. This sort of step missed our check against measurements. Against a barrier that we estimated from the measured lifetime of SiH₃ on Si(001) and an assumed prefactor, with zero-point terms added and the lowest of our mechanisms, r²SCAN+rVV10 was 0.34 eV too low (36% of its size). On the same structures the error was 0.34 eV (37%) in HSE06-D3(BJ), 0.53 eV (56%) in rev-vdW-DF2, 0.40 eV (43%) in RPBE. RPBE has no dispersion term, so can put a state that dispersion binds, as it does a large adsorbed molecule, far too high. The methods' agreement is therefore also counted without it."], "members": [{"member": "Si", "note": "Its own record lists a doubt.", "r²SCAN+rVV10": 0.3, "HSE06-D3(BJ)": 0.26, "rev-vdW-DF2": 0.3, "RPBE": 0.41}, {"member": "Si₀.₅Ge₀.₅", "note": "Its own record lists a doubt.", "r²SCAN+rVV10": 0.45, "HSE06-D3(BJ)": 0.43, "rev-vdW-DF2": 0.47, "RPBE": 0.61}], "agreement": {"margin": 0.03, "all methods but RPBE": {"on_each_member's_sign": {"agree": 2, "disagree": 0}, "on_each_pair's_order": {"agree": 1, "disagree": 0}}, "all methods": {"on_each_member's_sign": {"agree": 2, "disagree": 0}, "on_each_pair's_order": {"agree": 1, "disagree": 0}}, "HSE06-D3(BJ) against r²SCAN+rVV10": {"on_each_member's_sign": {"agree": 2, "disagree": 0}, "on_each_pair's_order": {"agree": 1, "disagree": 0}, "mean_difference": -0.03, "mean_absolute_difference_as_percent_of_the_mean_size": 8.0, "mean_absolute_difference_in_changes_between_members_as_percent_of_their_mean_size": 13.3}, "rev-vdW-DF2 against r²SCAN+rVV10": {"on_each_member's_sign": {"agree": 2, "disagree": 0}, "on_each_pair's_order": {"agree": 1, "disagree": 0}, "mean_difference": 0.01, "mean_absolute_difference_as_percent_of_the_mean_size": 2.7, "mean_absolute_difference_in_changes_between_members_as_percent_of_their_mean_size": 13.3}, "RPBE against r²SCAN+rVV10": {"on_each_member's_sign": {"agree": 2, "disagree": 0}, "on_each_pair's_order": {"agree": 1, "disagree": 0}, "mean_difference": 0.135, "mean_absolute_difference_as_percent_of_the_mean_size": 36.0, "mean_absolute_difference_in_changes_between_members_as_percent_of_their_mean_size": 33.3}}}, {"quantity": "the largest rise on the whole way from the reactants to the products, any desorption included, in eV", "methods_and_checks": ["Plane-wave PAW DFT on slabs in the DFT code, with no zero-point terms. A learned potential proposed the structures, r²SCAN+rVV10 converged them, and any other method is a single point on those. This sort of step missed our check against measurements. Against a barrier that we estimated from the measured lifetime of SiH₃ on Si(001) and an assumed prefactor, with zero-point terms added and the lowest of our mechanisms, r²SCAN+rVV10 was 0.34 eV too low (36% of its size). On the same structures the error was 0.34 eV (37%) in HSE06-D3(BJ), 0.53 eV (56%) in rev-vdW-DF2, 0.40 eV (43%) in RPBE. RPBE has no dispersion term, so can put a state that dispersion binds, as it does a large adsorbed molecule, far too high. The methods' agreement is therefore also counted without it."], "members": [{"member": "Si", "note": "Its own record lists a doubt.", "r²SCAN+rVV10": 0.3, "HSE06-D3(BJ)": 0.26, "rev-vdW-DF2": 0.3, "RPBE": 0.41}, {"member": "Si₀.₅Ge₀.₅", "note": "Its own record lists a doubt.", "r²SCAN+rVV10": 0.45, "HSE06-D3(BJ)": 0.43, "rev-vdW-DF2": 0.47, "RPBE": 0.61}], "agreement": {"margin": 0.03, "all methods but RPBE": {"on_each_member's_sign": {"agree": 2, "disagree": 0}, "on_each_pair's_order": {"agree": 1, "disagree": 0}}, "all methods": {"on_each_member's_sign": {"agree": 2, "disagree": 0}, "on_each_pair's_order": {"agree": 1, "disagree": 0}}, "HSE06-D3(BJ) against r²SCAN+rVV10": {"on_each_member's_sign": {"agree": 2, "disagree": 0}, "on_each_pair's_order": {"agree": 1, "disagree": 0}, "mean_difference": -0.03, "mean_absolute_difference_as_percent_of_the_mean_size": 8.0, "mean_absolute_difference_in_changes_between_members_as_percent_of_their_mean_size": 13.3}, "rev-vdW-DF2 against r²SCAN+rVV10": {"on_each_member's_sign": {"agree": 2, "disagree": 0}, "on_each_pair's_order": {"agree": 1, "disagree": 0}, "mean_difference": 0.01, "mean_absolute_difference_as_percent_of_the_mean_size": 2.7, "mean_absolute_difference_in_changes_between_members_as_percent_of_their_mean_size": 13.3}, "RPBE against r²SCAN+rVV10": {"on_each_member's_sign": {"agree": 2, "disagree": 0}, "on_each_pair's_order": {"agree": 1, "disagree": 0}, "mean_difference": 0.135, "mean_absolute_difference_as_percent_of_the_mean_size": 36.0, "mean_absolute_difference_in_changes_between_members_as_percent_of_their_mean_size": 33.3}}}, {"quantity": "the reaction energy, in eV", "methods_and_checks": ["Plane-wave PAW DFT on slabs in the DFT code, with no zero-point terms. A learned potential proposed the structures, r²SCAN+rVV10 converged them, and any other method is a single point on those. This sort of step missed our check against measurements. Against a barrier that we estimated from the measured lifetime of SiH₃ on Si(001) and an assumed prefactor, with zero-point terms added and the lowest of our mechanisms, r²SCAN+rVV10 was 0.34 eV too low (36% of its size). On the same structures the error was 0.34 eV (37%) in HSE06-D3(BJ), 0.53 eV (56%) in rev-vdW-DF2, 0.40 eV (43%) in RPBE. RPBE has no dispersion term, so can put a state that dispersion binds, as it does a large adsorbed molecule, far too high. The methods' agreement is therefore also counted without it."], "members": [{"member": "Si", "note": "Its own record lists a doubt.", "r²SCAN+rVV10": -1.24, "HSE06-D3(BJ)": -1.25, "rev-vdW-DF2": -1.11, "RPBE": -1.04}, {"member": "Si₀.₅Ge₀.₅", "note": "Its own record lists a doubt.", "r²SCAN+rVV10": -0.84, "HSE06-D3(BJ)": -0.75, "rev-vdW-DF2": -0.48, "RPBE": -0.44}], "agreement": {"margin": 0.03, "all methods but RPBE": {"on_each_member's_sign": {"agree": 2, "disagree": 0}, "on_each_pair's_order": {"agree": 1, "disagree": 0}}, "all methods": {"on_each_member's_sign": {"agree": 2, "disagree": 0}, "on_each_pair's_order": {"agree": 1, "disagree": 0}}, "HSE06-D3(BJ) against r²SCAN+rVV10": {"on_each_member's_sign": {"agree": 2, "disagree": 0}, "on_each_pair's_order": {"agree": 1, "disagree": 0}, "mean_difference": 0.04, "mean_absolute_difference_as_percent_of_the_mean_size": 4.8, "mean_absolute_difference_in_changes_between_members_as_percent_of_their_mean_size": 25.0}, "rev-vdW-DF2 against r²SCAN+rVV10": {"on_each_member's_sign": {"agree": 2, "disagree": 0}, "on_each_pair's_order": {"agree": 1, "disagree": 0}, "mean_difference": 0.245, "mean_absolute_difference_as_percent_of_the_mean_size": 23.6, "mean_absolute_difference_in_changes_between_members_as_percent_of_their_mean_size": 57.5}, "RPBE against r²SCAN+rVV10": {"on_each_member's_sign": {"agree": 2, "disagree": 0}, "on_each_pair's_order": {"agree": 1, "disagree": 0}, "mean_difference": 0.3, "mean_absolute_difference_as_percent_of_the_mean_size": 28.8, "mean_absolute_difference_in_changes_between_members_as_percent_of_their_mean_size": 50.0}}}]}